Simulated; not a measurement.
{"formula": "CH4N3Rb", "space_group": "Pnma", "property": "infrared spectrum", "method": {"name": "r²SCAN+rVV10, from the harmonic vibrations at Γ and the Born charges, with the response to a field in r²SCAN", "program": "dft", "known_error": "In our tests of r²SCAN on 200 measured infrared and Raman lines of 41 crystals, half of the frequencies were within 1.6% and nine in ten within 7%, soft ones worst, but no intensity was compared with a measurement."}, "notes": ["By symmetry, the optical modes are 15Ag + 12B1g + 15B2g + 12B3g, seen in Raman spectra alone; 14B1u + 11B2u + 14B3u, seen in infrared spectra alone; and 12Au, seen in neither.", "Only a few kinds of bond are examined in naming a mode's motion, so it may also stretch others.", "The lines are at their harmonic, transverse frequencies. Stability away from Γ wasn't calculated. Intensities are areas, averaged over directions and for a mole of the formula as it's written. A relative one has the largest as 100, and is null where symmetry forbids the line. Brackets give the direction of the field that is absorbed. Only the main shares of the kinetic energy are given.", "Harmonic stretches of bonds to H lie several per cent above the real ones.", "The remaining notes are on the crystal's structure and ground state.", "The gap in r²SCAN+rVV10 is typically 20 to 30% too narrow, by our tests."], "structure": {"cell": {"a": 6.871, "b": 6.976, "c": 7.408}, "sites": [["Rb", "4c", 0.0261, 0.25, 0.074], ["C", "4c", 0.1424, 0.25, 0.6275], ["N", "4c", 0.0198, 0.25, 0.48], ["N", "8d", 0.1969, 0.0765, 0.6861], ["H", "8d", 0.0476, 0.6262, 0.56], ["H", "8d", 0.2031, 0.593, 0.2866]], "relaxed_in": "r²SCAN+rVV10", "starting_structure": "a measured one from the Crystallography Open Database"}, "values": {"infrared_active_lines": 39, "strongest_line_cm-1": 3336, "its_intensity_km_per_mol": 1360, "total_intensity_km_per_mol": 5262, "highest_polar_longitudinal_frequency_cm-1": 3463, "lines": [{"frequency_cm-1": 46, "symmetry": "Au", "relative_intensity": null, "raman_active": false, "kinetic_energy": "Rb 82%"}, {"frequency_cm-1": 55, "symmetry": "Ag", "relative_intensity": null, "raman_active": true, "kinetic_energy": "Rb 93%"}, {"frequency_cm-1": 60, "symmetry": "B3u (∥ a)", "relative_intensity": 1, "raman_active": false, "kinetic_energy": "N 51%, Rb 34%"}, {"frequency_cm-1": 68, "symmetry": "B2g", "relative_intensity": null, "raman_active": true, "kinetic_energy": "Rb 92%"}, {"frequency_cm-1": 81, "symmetry": "Au", "relative_intensity": null, "raman_active": false, "kinetic_energy": "N 61%, Rb 18%, C 16%", "motion": "shifts CH₄N₃ groups"}, {"frequency_cm-1": 82, "symmetry": "B2g", "relative_intensity": null, "raman_active": true, "kinetic_energy": "Rb 91%"}, {"frequency_cm-1": 83, "symmetry": "B1u (∥ c)", "relative_intensity": 0, "raman_active": false, "kinetic_energy": "Rb 95%"}, {"frequency_cm-1": 84, "symmetry": "B2u (∥ b)", "relative_intensity": 2, "raman_active": false, "kinetic_energy": "N 48%, Rb 37%"}, {"frequency_cm-1": 85, "symmetry": "B1g", "relative_intensity": null, "raman_active": true, "kinetic_energy": "Rb 90%"}, {"frequency_cm-1": 88, "symmetry": "B3g", "relative_intensity": null, "raman_active": true, "kinetic_energy": "Rb 98%"}, {"frequency_cm-1": 91, "symmetry": "Ag", "relative_intensity": null, "raman_active": true, "kinetic_energy": "Rb 97%"}, {"frequency_cm-1": 93, "symmetry": "B3u (∥ a)", "relative_intensity": 0, "raman_active": false, "kinetic_energy": "Rb 82%, N 15%"}, {"frequency_cm-1": 116, "symmetry": "Ag", "relative_intensity": null, "raman_active": true, "kinetic_energy": "N 83%", "motion": "shifts CH₄N₃ groups"}, {"frequency_cm-1": 122, "symmetry": "B1u (∥ c)", "relative_intensity": 2, "raman_active": false, "kinetic_energy": "N 51%, Rb 30%", "motion": "shifts CH₄N₃ groups"}, {"frequency_cm-1": 123, "symmetry": "B2u (∥ b)", "relative_intensity": 0, "raman_active": false, "kinetic_energy": "N 92%", "motion": "turns CH₄N₃ groups"}, {"frequency_cm-1": 127, "symmetry": "B1u (∥ c)", "relative_intensity": 3, "raman_active": false, "kinetic_energy": "N 86%", "motion": "turns CH₄N₃ groups"}, {"frequency_cm-1": 127, "symmetry": "B2g", "relative_intensity": null, "raman_active": true, "kinetic_energy": "N 82%", "motion": "turns CH₄N₃ groups"}, {"frequency_cm-1": 131, "symmetry": "B1g", "relative_intensity": null, "raman_active": true, "kinetic_energy": "N 95%", "motion": "turns CH₄N₃ groups"}, {"frequency_cm-1": 147, "symmetry": "Au", "relative_intensity": null, "raman_active": false, "kinetic_energy": "N 93%", "motion": "turns CH₄N₃ groups"}, {"frequency_cm-1": 148, "symmetry": "Ag", "relative_intensity": null, "raman_active": true, "kinetic_energy": "N 75%", "motion": "shifts CH₄N₃ groups"}, {"frequency_cm-1": 155, "symmetry": "B3u (∥ a)", "relative_intensity": 3, "raman_active": false, "kinetic_energy": "N 62%, Rb 20%", "motion": "shifts CH₄N₃ groups"}, {"frequency_cm-1": 155, "symmetry": "B2g", "relative_intensity": null, "raman_active": true, "kinetic_energy": "N 67%, C 19%", "motion": "shifts CH₄N₃ groups"}, {"frequency_cm-1": 167, "symmetry": "B3g", "relative_intensity": null, "raman_active": true, "kinetic_energy": "N 89%", "motion": "turns CH₄N₃ groups"}, {"frequency_cm-1": 170, "symmetry": "B3u (∥ a)", "relative_intensity": 0, "raman_active": false, "kinetic_energy": "N 84%"}, {"frequency_cm-1": 174, "symmetry": "B1g", "relative_intensity": null, "raman_active": true, "kinetic_energy": "N 73%"}, {"frequency_cm-1": 182, "symmetry": "B1u (∥ c)", "relative_intensity": 0, "raman_active": false, "kinetic_energy": "N 71%", "motion": "shifts CH₄N₃ groups"}, {"frequency_cm-1": 187, "symmetry": "B3g", "relative_intensity": null, "raman_active": true, "kinetic_energy": "N 78%, C 15%", "motion": "shifts CH₄N₃ groups"}, {"frequency_cm-1": 189, "symmetry": "Ag", "relative_intensity": null, "raman_active": true, "kinetic_energy": "N 73%, C 17%", "motion": "shifts CH₄N₃ groups"}, {"frequency_cm-1": 199, "symmetry": "B2g", "relative_intensity": null, "raman_active": true, "kinetic_energy": "N 73%, C 17%", "motion": "shifts CH₄N₃ groups"}, {"frequency_cm-1": 199, "symmetry": "B3g", "relative_intensity": null, "raman_active": true, "kinetic_energy": "N 86%", "motion": "turns CH₄N₃ groups"}, {"frequency_cm-1": 207, "symmetry": "B1g", "relative_intensity": null, "raman_active": true, "kinetic_energy": "N 81%"}, {"frequency_cm-1": 233, "symmetry": "B2u (∥ b)", "relative_intensity": 3, "raman_active": false, "kinetic_energy": "N 86%", "motion": "turns CH₄N₃ groups"}, {"frequency_cm-1": 243, "symmetry": "Au", "relative_intensity": null, "raman_active": false, "kinetic_energy": "N 86%", "motion": "turns CH₄N₃ groups"}, {"frequency_cm-1": 586, "symmetry": "B2g", "relative_intensity": null, "raman_active": true, "kinetic_energy": "N 67%, H 27%", "motion": "bends CH₄N₃ groups"}, {"frequency_cm-1": 593, "symmetry": "Ag", "relative_intensity": null, "raman_active": true, "kinetic_energy": "N 67%, H 27%", "motion": "bends CH₄N₃ groups"}, {"frequency_cm-1": 597, "symmetry": "Au", "relative_intensity": null, "raman_active": false, "kinetic_energy": "N 64%, H 26%", "motion": "bends CH₄N₃ groups"}, {"frequency_cm-1": 603, "symmetry": "B2u (∥ b)", "relative_intensity": 0, "raman_active": false, "kinetic_energy": "N 62%, H 29%", "motion": "bends CH₄N₃ groups"}, {"frequency_cm-1": 605, "symmetry": "B3u (∥ a)", "relative_intensity": 3, "raman_active": false, "kinetic_energy": "N 67%, H 25%", "motion": "bends CH₄N₃ groups"}, {"frequency_cm-1": 606, "symmetry": "B1u (∥ c)", "relative_intensity": 6, "raman_active": false, "kinetic_energy": "N 65%, H 26%", "motion": "bends CH₄N₃ groups"}, {"frequency_cm-1": 608, "symmetry": "B1g", "relative_intensity": null, "raman_active": true, "kinetic_energy": "N 71%, H 22%", "motion": "bends CH₄N₃ groups"}, {"frequency_cm-1": 610, "symmetry": "B3g", "relative_intensity": null, "raman_active": true, "kinetic_energy": "N 69%, H 24%", "motion": "bends CH₄N₃ groups"}, {"frequency_cm-1": 639, "symmetry": "B3g", "relative_intensity": null, "raman_active": true, "kinetic_energy": "H 95%", "motion": "bends CH₄N₃ groups"}, {"frequency_cm-1": 639, "symmetry": "Au", "relative_intensity": null, "raman_active": false, "kinetic_energy": "H 94%", "motion": "bends CH₄N₃ groups"}, {"frequency_cm-1": 655, "symmetry": "Ag", "relative_intensity": null, "raman_active": true, "kinetic_energy": "H 83%", "motion": "bends CH₄N₃ groups"}, {"frequency_cm-1": 655, "symmetry": "B2u (∥ b)", "relative_intensity": 0, "raman_active": false, "kinetic_energy": "H 93%", "motion": "bends CH₄N₃ groups"}, {"frequency_cm-1": 684, "symmetry": "B1g", "relative_intensity": null, "raman_active": true, "kinetic_energy": "H 99%", "motion": "bends CH₄N₃ groups"}, {"frequency_cm-1": 704, "symmetry": "B2g", "relative_intensity": null, "raman_active": true, "kinetic_energy": "H 65%, C 23%", "motion": "bends CH₄N₃ groups"}, {"frequency_cm-1": 736, "symmetry": "B1u (∥ c)", "relative_intensity": 25, "raman_active": false, "kinetic_energy": "H 58%, C 26%, N 16%", "motion": "bends CH₄N₃ groups"}, {"frequency_cm-1": 755, "symmetry": "B3u (∥ a)", "relative_intensity": 6, "raman_active": false, "kinetic_energy": "H 41%, C 40%, N 19%", "motion": "bends CH₄N₃ groups"}, {"frequency_cm-1": 768, "symmetry": "Ag", "relative_intensity": null, "raman_active": true, "kinetic_energy": "C 58%, N 22%, H 19%", "motion": "bends CH₄N₃ groups"}, {"frequency_cm-1": 770, "symmetry": "B1u (∥ c)", "relative_intensity": 8, "raman_active": false, "kinetic_energy": "H 75%, C 21%", "motion": "bends CH₄N₃ groups"}, {"frequency_cm-1": 773, "symmetry": "B2g", "relative_intensity": null, "raman_active": true, "kinetic_energy": "H 77%, C 20%", "motion": "bends CH₄N₃ groups"}, {"frequency_cm-1": 773, "symmetry": "B3u (∥ a)", "relative_intensity": 5, "raman_active": false, "kinetic_energy": "H 88%", "motion": "bends CH₄N₃ groups"}, {"frequency_cm-1": 806, "symmetry": "B1g", "relative_intensity": null, "raman_active": true, "kinetic_energy": "H 99%", "motion": "bends CH₄N₃ groups"}, {"frequency_cm-1": 806, "symmetry": "B3u (∥ a)", "relative_intensity": 3, "raman_active": false, "kinetic_energy": "H 58%, C 40%", "motion": "bends CH₄N₃ groups"}, {"frequency_cm-1": 811, "symmetry": "B2g", "relative_intensity": null, "raman_active": true, "kinetic_energy": "C 39%, H 38%, N 23%", "motion": "bends CH₄N₃ groups"}, {"frequency_cm-1": 814, "symmetry": "B1u (∥ c)", "relative_intensity": 1, "raman_active": false, "kinetic_energy": "H 50%, C 35%", "motion": "bends CH₄N₃ groups"}, {"frequency_cm-1": 838, "symmetry": "B3g", "relative_intensity": null, "raman_active": true, "kinetic_energy": "H 96%", "motion": "bends CH₄N₃ groups"}, {"frequency_cm-1": 844, "symmetry": "Ag", "relative_intensity": null, "raman_active": true, "kinetic_energy": "H 80%, C 18%", "motion": "bends CH₄N₃ groups"}, {"frequency_cm-1": 882, "symmetry": "B2u (∥ b)", "relative_intensity": 2, "raman_active": false, "kinetic_energy": "H 96%", "motion": "bends CH₄N₃ groups"}, {"frequency_cm-1": 903, "symmetry": "Au", "relative_intensity": null, "raman_active": false, "kinetic_energy": "H 95%", "motion": "bends CH₄N₃ groups"}, {"frequency_cm-1": 981, "symmetry": "B3u (∥ a)", "relative_intensity": 0, "raman_active": false, "kinetic_energy": "N 85%", "motion": "stretches C–N symmetrically"}, {"frequency_cm-1": 981, "symmetry": "B1u (∥ c)", "relative_intensity": 0, "raman_active": false, "kinetic_energy": "N 83%, H 15%", "motion": "stretches C–N symmetrically"}, {"frequency_cm-1": 990, "symmetry": "Ag", "relative_intensity": null, "raman_active": true, "kinetic_energy": "N 83%, H 16%", "motion": "stretches C–N symmetrically"}, {"frequency_cm-1": 992, "symmetry": "B2g", "relative_intensity": null, "raman_active": true, "kinetic_energy": "N 84%", "motion": "stretches C–N symmetrically"}, {"frequency_cm-1": 1118, "symmetry": "B2u (∥ b)", "relative_intensity": 32, "raman_active": false, "kinetic_energy": "H 73%, N 23%", "motion": "bends CH₄N₃ groups"}, {"frequency_cm-1": 1119, "symmetry": "Au", "relative_intensity": null, "raman_active": false, "kinetic_energy": "H 75%, N 22%", "motion": "bends CH₄N₃ groups"}, {"frequency_cm-1": 1166, "symmetry": "B3g", "relative_intensity": null, "raman_active": true, "kinetic_energy": "H 83%, N 16%", "motion": "bends CH₄N₃ groups"}, {"frequency_cm-1": 1168, "symmetry": "B1g", "relative_intensity": null, "raman_active": true, "kinetic_energy": "H 86%", "motion": "bends CH₄N₃ groups"}, {"frequency_cm-1": 1190, "symmetry": "B1u (∥ c)", "relative_intensity": 13, "raman_active": false, "kinetic_energy": "N 45%, H 39%, C 16%"}, {"frequency_cm-1": 1206, "symmetry": "Ag", "relative_intensity": null, "raman_active": true, "kinetic_energy": "H 43%, N 42%, C 15%"}, {"frequency_cm-1": 1213, "symmetry": "B2g", "relative_intensity": null, "raman_active": true, "kinetic_energy": "N 43%, H 41%, C 16%"}, {"frequency_cm-1": 1215, "symmetry": "B2u (∥ b)", "relative_intensity": 0, "raman_active": false, "kinetic_energy": "H 89%", "motion": "bends CH₄N₃ groups"}, {"frequency_cm-1": 1217, "symmetry": "Au", "relative_intensity": null, "raman_active": false, "kinetic_energy": "H 91%", "motion": "bends CH₄N₃ groups"}, {"frequency_cm-1": 1217, "symmetry": "B1g", "relative_intensity": null, "raman_active": true, "kinetic_energy": "H 84%", "motion": "bends CH₄N₃ groups"}, {"frequency_cm-1": 1226, "symmetry": "B3u (∥ a)", "relative_intensity": 12, "raman_active": false, "kinetic_energy": "H 44%, N 41%"}, {"frequency_cm-1": 1231, "symmetry": "B3g", "relative_intensity": null, "raman_active": true, "kinetic_energy": "H 87%", "motion": "bends CH₄N₃ groups"}, {"frequency_cm-1": 1472, "symmetry": "B3g", "relative_intensity": null, "raman_active": true, "kinetic_energy": "C 66%, N 25%", "motion": "stretches C–N antisymmetrically"}, {"frequency_cm-1": 1481, "symmetry": "B3u (∥ a)", "relative_intensity": 4, "raman_active": false, "kinetic_energy": "C 49%, H 42%", "motion": "bends CH₄N₃ groups"}, {"frequency_cm-1": 1487, "symmetry": "Ag", "relative_intensity": null, "raman_active": true, "kinetic_energy": "C 53%, H 33%"}, {"frequency_cm-1": 1497, "symmetry": "B2g", "relative_intensity": null, "raman_active": true, "kinetic_energy": "C 52%, H 35%"}, {"frequency_cm-1": 1516, "symmetry": "B1u (∥ c)", "relative_intensity": 3, "raman_active": false, "kinetic_energy": "H 48%, C 45%", "motion": "bends CH₄N₃ groups"}, {"frequency_cm-1": 1521, "symmetry": "Au", "relative_intensity": null, "raman_active": false, "kinetic_energy": "C 64%, N 25%", "motion": "stretches C–N antisymmetrically"}, {"frequency_cm-1": 1524, "symmetry": "B1g", "relative_intensity": null, "raman_active": true, "kinetic_energy": "C 66%, N 26%", "motion": "stretches C–N antisymmetrically"}, {"frequency_cm-1": 1543, "symmetry": "B2u (∥ b)", "relative_intensity": 55, "raman_active": false, "kinetic_energy": "C 63%, N 25%", "motion": "stretches C–N antisymmetrically"}, {"frequency_cm-1": 1697, "symmetry": "B3u (∥ a)", "relative_intensity": 11, "raman_active": false, "kinetic_energy": "H 79%", "motion": "bends CH₄N₃ groups"}, {"frequency_cm-1": 1698, "symmetry": "B1u (∥ c)", "relative_intensity": 9, "raman_active": false, "kinetic_energy": "H 78%, N 15%", "motion": "bends CH₄N₃ groups"}, {"frequency_cm-1": 1751, "symmetry": "Ag", "relative_intensity": null, "raman_active": true, "kinetic_energy": "H 90%", "motion": "bends CH₄N₃ groups"}, {"frequency_cm-1": 1752, "symmetry": "B2g", "relative_intensity": null, "raman_active": true, "kinetic_energy": "H 90%", "motion": "bends CH₄N₃ groups"}, {"frequency_cm-1": 3221, "symmetry": "Ag", "relative_intensity": null, "raman_active": true, "kinetic_energy": "H 96%", "motion": "stretches N–H symmetrically"}, {"frequency_cm-1": 3225, "symmetry": "B2g", "relative_intensity": null, "raman_active": true, "kinetic_energy": "H 96%", "motion": "stretches N–H symmetrically"}, {"frequency_cm-1": 3253, "symmetry": "B1u (∥ c)", "relative_intensity": 33, "raman_active": false, "kinetic_energy": "H 96%", "motion": "stretches N–H symmetrically"}, {"frequency_cm-1": 3265, "symmetry": "B3u (∥ a)", "relative_intensity": 33, "raman_active": false, "kinetic_energy": "H 96%", "motion": "stretches N–H symmetrically"}, {"frequency_cm-1": 3335, "symmetry": "B3g", "relative_intensity": null, "raman_active": true, "kinetic_energy": "H 89%", "motion": "stretches N–H antisymmetrically"}, {"frequency_cm-1": 3335, "symmetry": "Au", "relative_intensity": null, "raman_active": false, "kinetic_energy": "H 90%", "motion": "stretches N–H antisymmetrically"}, {"frequency_cm-1": 3336, "symmetry": "B1g", "relative_intensity": null, "raman_active": true, "kinetic_energy": "H 89%", "motion": "stretches N–H antisymmetrically"}, {"frequency_cm-1": 3336, "symmetry": "B2u (∥ b)", "relative_intensity": 100, "raman_active": false, "kinetic_energy": "H 90%", "motion": "stretches N–H antisymmetrically"}, {"frequency_cm-1": 3452, "symmetry": "Au", "relative_intensity": null, "raman_active": false, "kinetic_energy": "H 93%", "motion": "stretches N–H"}, {"frequency_cm-1": 3452, "symmetry": "B3g", "relative_intensity": null, "raman_active": true, "kinetic_energy": "H 93%", "motion": "stretches N–H"}, {"frequency_cm-1": 3453, "symmetry": "B2u (∥ b)", "relative_intensity": 0, "raman_active": false, "kinetic_energy": "H 93%", "motion": "stretches N–H"}, {"frequency_cm-1": 3453, "symmetry": "B1g", "relative_intensity": null, "raman_active": true, "kinetic_energy": "H 93%", "motion": "stretches N–H"}, {"frequency_cm-1": 3461, "symmetry": "B3u (∥ a)", "relative_intensity": 3, "raman_active": false, "kinetic_energy": "H 94%", "motion": "stretches N–H"}, {"frequency_cm-1": 3461, "symmetry": "Ag", "relative_intensity": null, "raman_active": true, "kinetic_energy": "H 94%", "motion": "stretches N–H"}, {"frequency_cm-1": 3462, "symmetry": "B2g", "relative_intensity": null, "raman_active": true, "kinetic_energy": "H 94%", "motion": "stretches N–H"}, {"frequency_cm-1": 3463, "symmetry": "B1u (∥ c)", "relative_intensity": 0, "raman_active": false, "kinetic_energy": "H 94%", "motion": "stretches N–H"}]}, "ground_state": {"method": "r²SCAN+rVV10", "program": "dft", "energy_above_hull_meV_per_atom": 0, "magnetic_order": "none"}, "notes_on_the_results": {"notes": ["The Born charges, as means over directions and each element's atoms, are 1.26 for Rb, 1.55 for C, −1.41 for N and 0.35 for H. A line's dipole needn't follow from the mean Born charges, since their principal values run from −0.01 to 2.45 for C, from −2.31 to −0.98 for N and from −0.01 to 1.08 for H."]}, "run_times": {"this_property": ["r²SCAN+rVV10 finite-difference Γ-point phonons with their ground state (36 atoms, 36 k-points): 1.8 min on 16 vCPUs (AMD EPYC).", "r²SCAN DFPT permittivity and Born charges with their ground state (36 atoms, 36 k-points, further k-points of its own for the field's response): 14 s on 16 vCPUs (AMD EPYC).", "Together these used 33 vCPU-minutes."]}}